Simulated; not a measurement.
{"formula": "BaIrAs2", "space_group": "Cmcm", "property": "electric field gradients and quadrupole couplings", "method": {"name": "r²SCAN", "program": "dft", "known_error": "These runs use's own PAW data, which differ from the ground state's."}, "notes": ["The gradients are for atoms at rest. Vzz is the tensor's principal value of largest size. A coupling is the size of eQVzz/h, for the isotope's tabulated quadrupole moment Q (Stone, IAEA, INDC(NDS)-0833, 2021). A site's number counts its element's sites in the structure's order.", "Spin–orbit coupling is left out, which can move the gradients at and beside Ir. In our tests it moved some heavy elements' by next to nothing, and Bi's in Bi₂Se₃ by over half."], "caution": "Some of these results are doubtful; see the notes after them.", "structure": {"cell": {"a": 4.655, "b": 17.288, "c": 4.567}, "sites": [["Ba", "4c", 0, 0.1032, 0.25], ["Ir", "4c", 0, 0.309, 0.25], ["As", "4c", 0, 0.4506, 0.25], ["As", "4c", 0, 0.751, 0.25]], "relaxed_in": "r²SCAN", "starting_structure": "a calculated one from the Open Quantum Materials Database"}, "values": {"sites": {"Ba": {"Vzz_1e21_V_per_m2": 1.5, "asymmetry": 0.57, "isotope": "137Ba", "quadrupole_coupling_size_MHz": 8.56, "highest_NQR_line_MHz": 4.51}, "Ir": {"Vzz_1e21_V_per_m2": 6.63, "asymmetry": 0.54, "Vzz_axis": "along a", "isotope": "191Ir", "quadrupole_coupling_size_MHz": 131, "highest_NQR_line_MHz": 68.4}, "As1": {"Vzz_1e21_V_per_m2": -21.9, "asymmetry": 0.64, "isotope": "75As", "quadrupole_coupling_size_MHz": 165, "highest_NQR_line_MHz": 87.9}, "As2": {"Vzz_1e21_V_per_m2": -7.75, "asymmetry": 0.44, "isotope": "75As", "quadrupole_coupling_size_MHz": 58.3, "highest_NQR_line_MHz": 30.1}}}, "ground_state": {"method": "r²SCAN", "program": "dft", "energy_above_hull_meV_per_atom": 46, "magnetic_order": "none"}, "notes_on_the_results": {"notes": ["By Löwdin's projections in the DFT code, Ir's d orbitals hold 8.05 electrons, and dxy + dx²−y² − (dxz + dyz)/2 − dz² is +0.08, with z along the axis of Vzz. These counts move charge from anions to cations, so they compare only between sites with like neighbours, and to about 0.03 electron. A positive imbalance makes Vzz more positive, but uneven p orbitals, which aren't counted, often outweigh it.", "The gradient at Ir is less sure than the known error says.", "At Ba, As1 and As2, a coarser mesh of k-points may change the gradient by up to a quarter, or by 0.04 × 10²¹ V/m² where it is small."]}, "run_times": {"this_property": ["r²SCAN single point with electric field gradients (8 atoms, 2,160 k-points): 3.7 min on 4 vCPUs (Intel Xeon).", "r²SCAN single point with electric field gradients on a coarser k-mesh as a check (8 atoms, 1,050 k-points): 2.0 min on 4 vCPUs (Intel Xeon).", "r²SCAN single point (8 atoms, 512 k-points): 33 s on 4 vCPUs (AMD EPYC).", "Together these used 25 vCPU-minutes."]}}